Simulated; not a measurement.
{"formula": "RbCe2CuTe4", "space_group": "Cmcm", "property": "Bader charges", "method": {"name": "r²SCAN+rVV10, with Bader's analysis of the density", "program": "our DFT code", "known_error": "In our tests on over 100 crystals, our DFT code's and VASP's mean charges of an element differed by 0.01 e in the median, and by about 0.3 e at most, in perchlorates, where our DFT code's match a calculation with all the electrons."}, "notes": ["Sites are numbered by element in the order of the structure's list, and are given only where an element's atoms differ by 0.05 e or more.", "A Bader charge is not an oxidation state: in a salt it's usually smaller, and in an alloy it also counts how the atoms share the space.", "Our own script averages the atoms' charges, and gives any maximum of the density on a bond between two like atoms of a non-metal or metalloid to those atoms.", "The values leave out spin–orbit coupling.", "The remaining notes are on the crystal's structure and ground state.", "r²SCAN leaves the 4f electron of trivalent Ce at the Fermi level, which can make an insulator a metal. A partly filled 4f shell has several states in r²SCAN, and a calculation can end in one that is up to 0.1 eV per atom above the lowest.", "Beside the open 4f shell of trivalent Ce, Eu or Yb, the gap in r²SCAN+rVV10 usually opens at the 4f levels, and was 4 to 8 times too narrow in our tests on five oxides.", "With spin–orbit coupling a gap in r²SCAN+rVV10 is usually too narrow, so it needn't be nearer the real one than the gap without.", "r²SCAN+rVV10 can choose the wrong magnetic order, or give one to a crystal that really has none."], "caution": "The crystal's structure or ground state is in some doubt; see the notes after the results.", "values": {"mean_charges_e": {"Rb": 0.79, "Ce": 1.68, "Cu": 0.19, "Te": -1.09}, "charges_of_unlike_sites_e": {"Te1": -1.23, "Te2": -0.95, "Te3": -1.08}, "mean_basin_volumes_Å3": {"Rb": 28.4, "Ce": 22.7, "Cu": 16.9, "Te": 45.8}}, "structure": {"cell": {"a": 4.509, "b": 15.572, "c": 15.596}, "sites": [["Rb", "4c", 0, 0.1064, 0.25], ["Ce", "8f", 0, 0.364, 0.0618], ["Cu", "4c", 0, 0.8394, 0.25], ["Te", "4a", 0, 0, 0], ["Te", "4c", 0, 0.4298, 0.25], ["Te", "8f", 0, 0.2662, 0.6176]], "relaxed_in": "r²SCAN+rVV10", "starting_structure": "a calculated one from the Open Quantum Materials Database"}, "ground_state": {"method": "r²SCAN+rVV10", "program": "our DFT code", "energy_above_hull_meV_per_atom": 12, "magnetic_order": "antiferromagnetic", "kind_of_order_is_decided_in_this_method": false}, "notes_on_the_results": {"notes": ["The remaining notes are on the crystal's structure and ground state.", "The magnetic order is undecided, since the states that were compared may fill their orbitals differently."]}, "run_times": {"this_property": ["Our DFT code, r²SCAN+rVV10 single point with Bader charges (16 atoms, 80 k-points, spin-polarised): 5.2 min on 16 vCPUs (Intel Xeon)."]}}